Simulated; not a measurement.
{"formula": "YPd4CuIn2", "space_group": "R-3m", "property": "Bader charges", "method": {"name": "r²SCAN, with Bader's analysis of the density", "program": "our DFT code", "known_error": "In our tests on over 100 crystals, our DFT code's and VASP's mean charges of an element differed by 0.01 e in the median, and by about 0.3 e at most, in perchlorates, where our DFT code's match a calculation with all the electrons."}, "notes": ["Sites are numbered by element in the order of the structure's list, and are given only where an element's atoms differ by 0.05 e or more.", "A Bader charge is not an oxidation state: in a salt it's usually smaller, and in an alloy it also counts how the atoms share the space.", "Our own script averages the atoms' charges, and gives any maximum of the density on a bond between two like atoms of a non-metal or metalloid to those atoms.", "Electrons between the atoms, as in an electride, count as an atom's unless the density has a maximum there."], "structure": {"cell": {"a": 4.569, "c": 23.097}, "sites": [["Y", "3a", 0, 0, 0], ["Pd", "6c", 0, 0, 0.1268], ["Pd", "6c", 0, 0, 0.3892], ["Cu", "3b", 0, 0, 0.5], ["In", "6c", 0, 0, 0.2448]], "relaxed_in": "r²SCAN", "starting_structure": "a calculated one from the Alexandria database"}, "values": {"mean_charges_e": {"Y": 1.73, "Pd": -0.72, "Cu": 0.19, "In": 0.48}, "charges_of_unlike_sites_e": {"Pd1": -0.56, "Pd2": -0.88}, "mean_basin_volumes_Å3": {"Y": 14.2, "Pd": 19.5, "Cu": 12.6, "In": 17.1}}, "ground_state": {"method": "r²SCAN", "program": "our DFT code", "energy_above_hull_meV_per_atom": 53, "magnetic_order": "none"}, "run_times": {"this_property": ["Our DFT code, r²SCAN single point with Bader charges (8 atoms, 784 k-points): 23 s on 4 vCPUs (AMD EPYC)."]}}